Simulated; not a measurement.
{"formula": "Mg5Ga4Bi", "space_group": "P4/mmm", "property": "electric field gradients and quadrupole couplings", "method": {"name": "r²SCAN", "program": "dft", "known_error": "In our tests on 74 crystals, 83 quadrupole couplings of various elements lay typically 10% from the measured ones, and within 25% four times in five, though small ones can be far off."}, "notes": ["The gradients are for atoms at rest. Vzz is the tensor's principal value of largest size. A coupling is the size of eQVzz/h, for the isotope's tabulated quadrupole moment Q (Stone, IAEA, INDC(NDS)-0833, 2021, and for Bi arXiv:2503.19488). A site's number counts its element's sites in the structure's order. The gradients are calculated with harder PAW data than usual, which can change the gradients at elements other than Bi by about a tenth.", "Spin–orbit coupling is left out, which can move the gradients at and beside Bi. In our tests it moved some heavy elements' by next to nothing, and Bi's in Bi₂Se₃ by over half."], "caution": "Some of these results are doubtful; see the notes after them.", "values": {"sites": {"Mg1": {"Vzz_1e21_V_per_m2": 0.18, "asymmetry": 0.0, "isotope": "25Mg", "quadrupole_coupling_size_MHz": 0.843, "highest_NQR_line_MHz": 0.253}, "Mg2": {"Vzz_1e21_V_per_m2": 0.1, "asymmetry": 0.0, "isotope": "25Mg", "quadrupole_coupling_size_MHz": 0.461, "highest_NQR_line_MHz": 0.138}, "Mg3": {"Vzz_1e21_V_per_m2": 0.31, "asymmetry": 0.0, "isotope": "25Mg", "quadrupole_coupling_size_MHz": 1.51, "highest_NQR_line_MHz": 0.454}, "Ga1": {"Vzz_1e21_V_per_m2": null}, "Ga2": {"Vzz_1e21_V_per_m2": -1.9, "asymmetry": 0.0, "isotope": "69Ga", "quadrupole_coupling_size_MHz": 7.86, "highest_NQR_line_MHz": 3.93}, "Bi": {"Vzz_1e21_V_per_m2": -27.0, "asymmetry": 0.0, "Vzz_axis": "along c", "isotope": "209Bi", "quadrupole_coupling_size_MHz": 275, "highest_NQR_line_MHz": 45.8}}}, "structure": {"cell": {"a": 3.308, "c": 18.587}, "sites": [["Mg", "1a", 0, 0, 0], ["Mg", "2g", 0, 0, 0.1839], ["Mg", "2g", 0, 0, 0.3699], ["Ga", "2h", 0.5, 0.5, 0.0915], ["Ga", "2h", 0.5, 0.5, 0.2777], ["Bi", "1d", 0.5, 0.5, 0.5]], "relaxed_in": "r²SCAN", "starting_structure": "a calculated one from the Alexandria database"}, "ground_state": {"method": "r²SCAN", "program": "dft", "energy_above_hull_meV_per_atom": 114, "magnetic_order": "none"}, "notes_on_the_results": {"notes": ["In 10²¹ V/m², Vzz comes out as +0.19 (asymmetry 0.00) at Ga1. That isn't given as a value, since it changes much with the k-points.", "By Löwdin's projections, Bi's p orbital along the axis of Vzz holds 1.46 electrons, and the two across it 1.16 each on average. These counts move charge from anions to cations, so they compare only between sites with like neighbours, and to about 0.03 electron. In our tests such counts followed large changes of a gradient, but not always those of about 10%.", "At Mg1, Mg2, Mg3 and Ga2, a coarser mesh of k-points may change the gradient by up to a quarter, or by 0.04 × 10²¹ V/m² where it is small."]}, "run_times": {"this_property": ["r²SCAN single point with electric field gradients (10 atoms, 1,944 k-points, 800 eV cutoff): 36 s on 16 vCPUs (AMD EPYC).", "r²SCAN single point with electric field gradients (10 atoms, 900 k-points, 800 eV cutoff): 77 s on 4 vCPUs (AMD EPYC).", "r²SCAN single point (10 atoms, 484 k-points): 25 s on 4 vCPUs (AMD EPYC).", "Together these used 16 vCPU-minutes."]}}